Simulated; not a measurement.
{"formula": "CaLaY4", "space_group": "C2/m", "property": "orbital make-up of the electronic states", "method": {"name": "r²SCAN, with Löwdin's projections of the states", "program": "our DFT code", "known_error": "In our tests on 61 crystals, our DFT code and VASP agreed within 0.05 eV on a centre and 1 point on a share nine times in ten, but another choice of orbitals often changes a share by 10 to 60% of itself, and typically moves a centre by 0.1 eV, or by 0.3 for an early metal's d and 0.7 for a metal's p."}, "notes": ["Our DFT code projects the states on free atoms' orbitals, made orthogonal by Löwdin's method, and our own script averages over energy, so counts and shares are approximate.", "A shell's centre is the mean energy of the middle 80% of its filled states, over all its element's atoms, and its marks are the means around their 10% and 90% points. Its count includes its share of the bonds, so a formally empty shell has one too.", "Energies are from the Fermi level, and states are counted down to −12 eV, or −17 for La 5d and Y 4d. A shell may have gaps between its marks, so its centre is a mean and needn't be a level. Weight in a distant band can pull a mark far out, and the centre too.", "Densities of states are of both spins, and are converged to about 5%, except beside narrow peaks and in dips. Those at the Fermi level are averaged over about 0.1 eV, so beside a steep edge they take in its tail.", "The rest of the states lies in shells that aren't named, such as most elements' outer s, or in no orbital, as between the atoms. Most metals' empty p shells aren't projected on, so their neighbours' counts and shares take in part of that weight.", "The empty d shell of Ca is projected on for the shares, and not for the counts.", "The d shells of Ca, La and Y are wide enough to take in part of the neighbours' states, so their weight in the filled states and at the Fermi level can be too high.", "The f shell of La is empty in the free atom, so its count is mixed in from other states, and its weight in the filled states and at the Fermi level depends much on the projection.", "The remaining notes are on the crystal's structure and ground state.", "r²SCAN can give a metal moments that are too large, or that the real one lacks, and can choose the wrong order."], "values": {"filled_shells": {"La 5d": {"electrons_per_atom": 2.6, "centre_eV": -0.93, "lower_mark_eV": -1.9, "upper_mark_eV": -0.2}, "La 4f": {"electrons_per_atom": 0.1, "centre_eV": -0.58, "lower_mark_eV": -1.4, "upper_mark_eV": -0.1}, "Y 4d": {"electrons_per_atom": 2.0, "centre_eV": -0.92, "lower_mark_eV": -1.9, "upper_mark_eV": -0.2}}, "states_at_the_fermi_level_per_eV_per_atom": 0.94, "mean_states_per_eV_per_atom_in_ranges_from_the_fermi_level": {"−1.5 to 0 eV": 1.19, "−0.3 to 0 eV": 1.04, "0 to 0.3 eV": 0.96, "0 to 1.5 eV": 1.45}, "shares_at_the_fermi_level_percent": {"Y 4d": 61, "La 5d": 17, "Ca 3d": 8, "La 4f": 2, "the rest": 12}, "states_at_the_fermi_level_per_eV_per_atom_of_its_element": {"Ca 3d": 0.44, "La 5d": 0.98, "La 4f": 0.089, "Y 4d": 0.86}}, "structure": {"cell": {"a": 18.013, "b": 3.696, "c": 6.418, "beta": 96.76}, "sites": [["Ca", "2a", 0, 0, 0], ["La", "2d", 0, 0.5, 0.5], ["Y", "4i", 0.1692, 0, 0.3932], ["Y", "4i", 0.3286, 0, 0.1114]], "relaxed_in": "r²SCAN", "starting_structure": "a calculated one from the Alexandria database"}, "ground_state": {"method": "r²SCAN", "program": "our DFT code", "energy_above_hull_meV_per_atom": 48, "magnetic_order": "antiferromagnetic"}, "notes_on_the_results": {"notes": ["Within 1.5 eV of the Fermi level the density of states, per eV and atom and averaged over about 0.1 eV, is highest (1.82) at −0.65 eV. It stays above half of that from −1.53 to −0.38 eV, which reaches beyond those 1.5 eV. Within 1.5 eV of the Fermi level it is lowest (0.80) at −0.35 eV."]}, "run_times": {"this_property": ["Our DFT code, r²SCAN single point with density of states, 2 runs (6 atoms, 600 k-points, 3,564-point k-mesh for the density of states, spin-polarised): 4.6 to 6.0 min each on 16 vCPUs (AMD EPYC).", "Of these, the runs added for the analysis of the shells (methods run: r²SCAN) used 73 vCPU-minutes.", "Of these, the runs added for the analysis of the Fermi level (methods run: r²SCAN) used 95 vCPU-minutes.", "A calculation may also rest on runs that weren't added for it."]}}